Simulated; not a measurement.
{"formula": "ScFe6Si6", "space_group": "P6/mmm", "property": "plasma frequency and Fermi velocity", "method": {"name": "r²SCAN", "program": "The DFT code and BoltzTraP2 26.3.1", "known_error": "In our tests on 28 metals, its plasma frequencies missed the measured ones by 13% in the median and were mostly too high, most of all in the magnets Fe and FeSn, at 1.7 and 2.6 times the measured."}, "notes": ["BoltzTraP2 interpolated the bands from 1596 irreducible k-points. The sums over the Fermi surface are at 300 K, without spin–orbit coupling. The plasma frequency is Drude's, unscreened. All electrons are taken to have one mean free path λ, which isn't calculated. Correlations that make electrons heavier are left out.", "These are the figures of the magnetic order that is given, and can change much with that order.", "The remaining notes are on the crystal's structure and ground state.", "r²SCAN puts the magnetic metals Cr, Fe and Co too low in energy beside many of their compounds, so one that has been made can seem unstable, most of all where that element is among its competing phases.", "r²SCAN can give a metal moments that are too large, or that the real one lacks, and can choose the wrong order."], "values": {"plasma_frequency_eV": 2.06, "rms_fermi_velocity_1e5_m_per_s": 2.37, "resistivity_times_mean_free_path_1e-16_ohm_m2": 29.4, "lowest_plasma_frequency_eV": 1.71, "highest_plasma_frequency_eV": 2.22, "resistivity_times_mean_free_path_along_best_axis_1e-16_ohm_m2": 26.6, "resistivity_times_mean_free_path_along_worst_axis_1e-16_ohm_m2": 37.5}, "structure": {"cell": {"a": 4.897, "c": 7.835}, "sites": [["Sc", "1a", 0, 0, 0], ["Fe", "6i", 0.5, 0, 0.2497], ["Si", "2c", "1/3", "2/3", 0], ["Si", "2d", "1/3", "2/3", 0.5], ["Si", "2e", 0, 0, 0.3478]], "relaxed_in": "r²SCAN", "starting_structure": "a guess, made by putting other elements into another crystal's structure, and relaxing or resizing it with learned potentials"}, "ground_state": {"method": "r²SCAN", "program": "dft", "energy_above_hull_meV_per_atom": 5, "magnetic_order": "antiferromagnetic"}, "notes_on_the_results": {"notes": ["The plasma frequency is 2.22 eV in the ab plane and 1.71 along c, with a root mean square of 2.06. On their own k-mesh, these sums have 0.36 states per eV and atom at the Fermi level.", "The resistivity times λ is 26.6 × 10⁻¹⁶ Ω m² in the ab plane and 37.5 along c, with a harmonic mean of 29.4."]}, "run_times": {"this_property": ["r²SCAN single point with band energies, 12 runs (13 atoms, 700 k-points, spin-polarised): from 29 s (bands at 120 k-points) to 2.4 min (bands at 532 k-points) on 16 vCPUs, summing to 13 min.", "BoltzTraP2, band interpolation and Boltzmann transport, 5 runs (13 atoms, 10 bands): from 6 s (56 irreducible k-points) to 27 s (1,596 irreducible k-points) on 4 vCPUs (AMD EPYC), summing to 53 s.", "Together these used 3.5 vCPU-hours."]}}